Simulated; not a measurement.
{"subject": "Diffusion of one Ag adatom at an A step (with a square microfacet) of Al(111)", "series": ["Adatoms at an A step (with a square microfacet) of Al(111), in which the adatom changes", "Ag adatoms at an A step (with a square microfacet) of metals' close-packed faces, in which the substrate's metal changes"], "substrate": "The cell has Al₈₀ and one adatom, in 11.28 × 11.63 Å at 90°, and is 24.7 Å high. It was cut from the fcc crystal (a = 3.990 Å in r²SCAN+rVV10), with close-packed rows along x, and its lowest 40 atoms are held. The slab is the vicinal (3 2 2) face, whose straight steps have no kinks and lie only four or five rows apart. The clean slab was relaxed in each semilocal method, also from one random shake, which found nothing lower by over 0.02 eV. No other reconstruction was tried, whatever the real face does.", "method": {"r²SCAN+rVV10": "Plane-wave PAW in the DFT code, with a cutoff of 450 eV (the middle of a smooth one), 3 × 3 k-points centred on Γ, Gaussian smearing of 0.15 eV extrapolated to zero, and a dipole correction. Sites and saddles were run without spin, unless a test of each found a lower magnetic state. Each site and saddle is converged to 0.03 eV/Å on DFT's own forces, and each saddle's DFT curvature along its path is negative or nearly zero, unless a doubt says otherwise. Forces had an SCF tolerance of 1e-6 eV an atom, which is looser than the default. Each energy had the default, and the program's search for lower electronic states.", "PBEsol": "Converged in the same way at its own lattice constant (+0.6%), with a cutoff of 420 eV. Its points began at r²SCAN+rVV10's, and it had no search of its own for other sites or paths.", "RPBE": "Converged in the same way at its own lattice constant (+1.9%), with a cutoff of 420 eV. r²SCAN+rVV10's points didn't give its barriers, so it had a search of its own, from those paths.", "search": "The learned potential PET-MAD-S v1.6.0, corrected to this case's 30 r²SCAN+rVV10 points, proposed the structures. From 19 unlike places it found 6 sites and traced 5 paths between sites, and 3 exchanges with one surface atom, of which DFT followed the lowest if it came within about 0.6 eV of the hops. Every energy here is DFT's, but which sites a saddle joins, and the stability of each point in other directions, rest on that corrected potential.", "left_out": "The energies have no zero-point or thermal part, and no spin–orbit coupling. The cell is neutral, and the surface has no defects but those named."}, "known_errors": ["Against 5 measured barriers along steps, r²SCAN+rVV10's median error is 35% (0.27 eV), and against 10 measured Ehrlich–Schwoebel barriers it is 0.15 eV (120% of their mean size), with 0.68 eV the worst. PBEsol's are 39% and 136%, and RPBE's 30% and 98%. Always guessing the median measured value would err by 18% and 0.05 eV (44%), so both miss our marks. It was noticed afterwards that one measured descent probably counts from a trap at the step's brink. Counted so, r²SCAN+rVV10's median error falls to 0.10 eV (85%), which still misses. Real steps have kinks, at which descent can be easier. On flat faces, mostly of metals, r²SCAN+rVV10's barriers have a median error of 26% against 87 measurements, which misses our mark of 20%.", "Against 26 measured adsorption energies of metal atoms, nearly all on metals, r²SCAN+rVV10's median error is 26% (0.53 eV; always guessing the measured median gives 15%), and it binds too strongly in 21. That misses our mark of 10%.", "A harder search from other starts, begun on another potential, was made for 7 random cases of this sort (1 slower one had not ended, and may do worse). It changed none of 27 barriers by over 0.03 eV, and 1 more had a value in only one of the searches. Rearranged structures are only met by chance, and it met one over 0.1 eV below the usual search's lowest in none of those cases.", "In 4 random cases at steps, one more layer with a finer k-mesh and more vacuum changed barriers by a mean of 0.02 eV (4% of their mean size) and at most 0.05 eV, and adsorption energies by a mean of 0.01 eV (1% or less of their mean size) and at most 0.01 eV. It changed one case's Ehrlich–Schwoebel barriers by more, from +0.09 to -0.06 eV by a hop, and from -0.07 to -0.16 by exchange. Wider terraces weren't tried. "], "meanings": "An adsorption energy is from the clean slab and the free atom, and is negative where the atom binds. The terrace's hop runs along the step, between the first and second rows behind the edge's own. A barrier for descending counts from the lowest site at the brink, or from the terrace's if the brink has none. An Ehrlich–Schwoebel barrier is the descent's saddle less that of the terrace's hop. In an exchange the adatom takes the place of an atom of the edge, and pushes it out to the step's foot. Exchange on the terrace and along the foot isn't covered, though on some (100) faces it is the terrace's easier move.", "energies_eV": {"barrier for hopping on the terrace": {"r²SCAN+rVV10": 0.091, "PBEsol": 0.076, "RPBE": 0.089}, "barrier for hopping along the step's foot": {"r²SCAN+rVV10": 0.375, "PBEsol": 0.372, "RPBE": 0.29}, "barrier for descending by a hop": {"r²SCAN+rVV10": 0.151, "PBEsol": 0.2, "RPBE": 0.082}, "Ehrlich–Schwoebel barrier, by a hop": {"r²SCAN+rVV10": 0.011, "PBEsol": 0.066, "RPBE": -0.084}, "barrier for descending by exchange": {"r²SCAN+rVV10": 0.041, "PBEsol": 0.015, "RPBE": 0.106}, "Ehrlich–Schwoebel barrier, by exchange": {"r²SCAN+rVV10": -0.099, "PBEsol": -0.119, "RPBE": -0.061}, "energy at the step's foot, from the terrace": {"r²SCAN+rVV10": -0.779, "PBEsol": -0.75, "RPBE": -0.526}, "adsorption energy at the step's foot": {"r²SCAN+rVV10": -3.151, "PBEsol": -3.223, "RPBE": -2.259}}, "agreement_between_methods": ["The barrier for hopping along the step's foot spans 0.085 eV among these 3 methods, or 25% of their mean size.", "They disagree on the sign of the Ehrlich–Schwoebel barrier, by a hop.", "The adsorption energy at the step's foot spans 0.964 eV among these 3 methods, or 33% of their mean size.", "Of descent by a hop and descent by exchange, descent by a hop is lower in RPBE, while descent by exchange is lower in r²SCAN+rVV10 and PBEsol."], "rates_per_second": {"about": "At 25, 100, 250 and 400 °C, for crossing one copy of that saddle from the site that its barrier counts from, by transition-state theory with no tunnelling or recrossing. Every method takes r²SCAN+rVV10's prefactors, which treat the adatom alone, on a held slab, as a quantum harmonic oscillator. The prefactors haven't been checked against measurements, and an error of 0.1 eV in a barrier changes a rate 49-fold at 25 °C and 5.6-fold at 400 °C.", "hopping on the terrace": {"prefactor": "1.4e12, 1.4e12, 1.4e12, 1.4e12 (from vibrations of 1.8, 2.0 and 3.5 THz at the site, and 2.6 and 3.5 THz across the saddle)", "note": "The barrier is under 3 kT from 25 °C in PBEsol, and from 100 °C in r²SCAN+rVV10 and RPBE. The motion is then no longer by separate hops, and the rate is only a scale.", "r²SCAN+rVV10": "3.9e10, 8.0e10, 1.8e11, 2.8e11", "PBEsol": "7.0e10, 1.3e11, 2.5e11, 3.7e11", "RPBE": "4.2e10, 8.5e10, 1.9e11, 2.9e11", "fastest_over_slowest": "1.8, 1.6, 1.4, 1.3"}, "hopping along the step's foot": {"prefactor": "2.9e12, 2.9e12, 2.9e12, 2.9e12 (from vibrations of 2.6, 2.9 and 3.2 THz at the site, and 2.3 and 3.5 THz across the saddle)", "r²SCAN+rVV10": "1.3e6, 2.5e7, 7.1e8, 4.5e9", "PBEsol": "1.5e6, 2.8e7, 7.6e8, 4.8e9", "RPBE": "3.7e7, 3.5e8, 4.7e9, 2.0e10", "fastest_over_slowest": "27, 14, 6.6, 4.3"}, "descending by a hop": {"prefactor": "1.6e12, 1.6e12, 1.6e12, 1.6e12 (from vibrations of 1.8, 2.2 and 3.6 THz at the site, and 2.6 and 3.6 THz across the saddle)", "note": "The barrier is under 3 kT from 100 °C in RPBE, and from 400 °C in r²SCAN+rVV10. The motion is then no longer by separate hops, and the rate is only a scale.", "r²SCAN+rVV10": "4.4e9, 1.4e10, 5.5e10, 1.2e11", "PBEsol": "6.6e8, 3.1e9, 1.9e10, 5.0e10", "RPBE": "6.5e10, 1.2e11, 2.6e11, 3.8e11", "fastest_over_slowest": "99, 39, 14, 7.6"}, "descending by exchange": {"prefactor": "1.4e12, 1.4e12, 1.4e12, 1.4e12 (assumed to be that for hopping on the terrace, so these rates may be tenfold off or more)", "note": "The barrier is under 3 kT from 25 °C in r²SCAN+rVV10 and PBEsol, and from 250 °C in RPBE. The motion is then no longer by separate hops, and the rate is only a scale.", "r²SCAN+rVV10": "2.7e11, 3.8e11, 5.5e11, 6.7e11", "PBEsol": "7.6e11, 8.5e11, 9.7e11, 1.0e12", "RPBE": "2.2e10, 5.0e10, 1.3e11, 2.2e11", "fastest_over_slowest": "35, 17, 7.5, 4.8"}}, "sites_and_saddles_in_r²SCAN+rVV10": {"terrace site": {"nearest_neighbours_A": "2 Al at 2.57, 1 Al at 2.60", "distance_beyond_the_edge's_row_A": -4.01, "height_over_the_edge's_row_A": 1.95, "most_displaced_atom_of_the_slab": "Al, by 0.10 Å", "adatom's_Hirshfeld_moment_muB": 0.0, "change_in_the_work_function_eV": -0.14, "atoms_around_the_adatom_A": "Ag 0.00 0.00 0.00; Al 1.49 0.44 -2.05; Al -1.49 0.44 -2.05; Al -0.01 -2.07 -1.57; Al 0.00 2.76 -2.51; Al 2.82 -2.00 -1.61; Al -2.83 -2.00 -1.61"}, "saddle on the terrace": {"energy_over_the_terrace_site_eV": 0.091, "nearest_neighbours_A": "2 Al at 2.51, 1 Al at 2.88", "distance_beyond_the_edge's_row_A": -3.52, "height_over_the_edge's_row_A": 1.89, "most_displaced_atom_of_the_slab": "Al, by 0.21 Å", "adatom's_Hirshfeld_moment_muB": 0.0, "change_in_the_work_function_eV": -0.12, "adatom's_rough_share_of_the_motion_along_the_path": 0.9, "atoms_around_the_adatom_A": "Ag 0.00 0.00 0.00; Al -0.71 1.02 -2.17; Al 0.89 -1.66 -1.66; Al -1.97 -1.44 -1.53; Al 2.14 0.89 -1.97; Al -0.61 -3.90 -1.17; Al -3.49 0.91 -2.13"}, "site at the brink": {"energy_over_the_terrace_site_eV": -0.049, "nearest_neighbours_A": "2 Al at 2.55, 1 Al at 2.61", "distance_beyond_the_edge's_row_A": -0.62, "height_over_the_edge's_row_A": 1.89, "most_displaced_atom_of_the_slab": "Al, by 0.16 Å", "adatom's_Hirshfeld_moment_muB": 0.0, "change_in_the_work_function_eV": -0.19, "atoms_around_the_adatom_A": "Ag 0.00 0.00 0.00; Al 1.55 -1.07 -1.72; Al -1.55 -1.07 -1.72; Al 0.00 1.39 -2.21; Al 2.84 1.36 -2.23; Al -2.84 1.36 -2.23; Al 0.00 -0.71 -4.07"}, "saddle of the descent by a hop": {"energy_over_the_terrace_site_eV": 0.102, "nearest_neighbours_A": "2 Al at 2.50", "distance_beyond_the_edge's_row_A": 0.64, "height_over_the_edge's_row_A": 1.86, "most_displaced_atom_of_the_slab": "Al, by 0.15 Å", "adatom's_Hirshfeld_moment_muB": 0.0, "change_in_the_work_function_eV": -0.28, "adatom's_rough_share_of_the_motion_along_the_path": 0.97, "atoms_around_the_adatom_A": "Ag 0.00 0.00 0.00; Al -1.56 0.25 -1.94; Al 1.56 0.25 -1.94; Al 0.00 2.57 -2.43; Al 0.00 0.51 -4.31; Al 1.41 -1.89 -3.74; Al -1.41 -1.89 -3.74"}, "saddle of the descent by exchange": {"energy_over_the_terrace_site_eV": -0.008, "nearest_neighbours_A": "1 Al at 2.49, 1 Al at 2.53, 1 Al at 2.63", "distance_beyond_the_edge's_row_A": -0.76, "height_over_the_edge's_row_A": 1.68, "most_displaced_atom_of_the_slab": "Al, by 0.59 Å", "adatom's_Hirshfeld_moment_muB": 0.0, "change_in_the_work_function_eV": -0.13, "adatom's_rough_share_of_the_motion_along_the_path": 0.45, "atoms_around_the_adatom_A": "Ag 0.00 0.00 0.00; Al -1.25 -1.53 -1.51; Al 0.62 1.37 -2.04; Al 1.94 -1.05 -1.42; Al -2.23 1.18 -1.90; Al 0.51 -0.82 -3.83; Al 3.41 1.29 -2.02"}, "site at the step's foot": {"energy_over_the_terrace_site_eV": -0.779, "nearest_neighbours_A": "2 Al at 2.61, 2 Al at 2.66, 1 Al at 2.76", "distance_beyond_the_edge's_row_A": 2.2, "height_over_the_edge's_row_A": -0.19, "most_displaced_atom_of_the_slab": "Al, by 0.18 Å", "adatom's_Hirshfeld_moment_muB": 0.0, "change_in_the_work_function_eV": -0.03, "atoms_around_the_adatom_A": "Ag 0.00 0.00 0.00; Al 1.49 0.04 -2.14; Al -1.49 0.04 -2.14; Al 1.47 2.20 -0.22; Al -1.47 2.20 -0.22; Al 0.00 -2.32 -1.49; Al 0.00 2.46 -2.66; Al 2.83 -2.36 -1.64; Al -2.83 -2.36 -1.64"}, "saddle along the step's foot": {"energy_over_the_terrace_site_eV": -0.404, "nearest_neighbours_A": "1 Al at 2.50, 1 Al at 2.71, 2 Al at 2.75", "distance_beyond_the_edge's_row_A": 2.81, "height_over_the_edge's_row_A": -0.23, "most_displaced_atom_of_the_slab": "Al, by 0.29 Å", "adatom's_Hirshfeld_moment_muB": 0.0, "change_in_the_work_function_eV": -0.05, "adatom's_rough_share_of_the_motion_along_the_path": 0.88, "atoms_around_the_adatom_A": "Ag 0.00 0.00 0.00; Al -0.01 0.70 -2.40; Al -0.01 2.69 -0.34; Al 1.41 -1.73 -1.61; Al -1.42 -1.72 -1.61; Al 2.83 0.65 -2.14; Al -2.84 0.65 -2.14; Al 2.84 2.77 -0.34; Al -2.85 2.77 -0.34"}}, "clean_surface": {"work_function_eV": {"r²SCAN+rVV10": 4.23, "PBEsol": 4.17, "RPBE": 4.04}}, "free_atom": {"moment_muB": {"r²SCAN+rVV10": 1.0, "PBEsol": 1.0, "RPBE": 1.0}}, "run_times": ["r²SCAN+rVV10 relaxation of a bulk metal in the DFT code (1 atoms): 7 s on 8 vCPUs (AMD EPYC).", "r²SCAN+rVV10 relaxation of a clean slab (80 atoms): 116 s on 16 vCPUs (AMD EPYC).", "search for sites and paths on the learned potential PET-MAD-S v1.6.0 (81 atoms): 649 s on 8 vCPUs (Intel Xeon).", "r²SCAN+rVV10 single points that steer the search in the DFT code, 4 runs (81 atoms): 76 to 146 s each on 16 vCPUs (AMD EPYC, Intel Xeon).", "search for sites and paths on the learned potential PET-MAD-S v1.6.0, corrected to the DFT points so far, 5 runs (81 atoms): 277 to 683 s each on 8 vCPUs (AMD EPYC).", "r²SCAN+rVV10 points that settle a minimum, and its search for lower states, in the DFT code, 3 runs (81 atoms): 136 to 556 s each on 16 vCPUs (AMD EPYC, Intel Xeon).", "r²SCAN+rVV10 points that settle a saddle, and its search for lower states, in the DFT code, 4 runs (81 atoms): 262 to 501 s each on 16 vCPUs (AMD EPYC, Intel Xeon).", "r²SCAN+rVV10 single point of a clean slab, with the search for lower states, in the DFT code (80 atoms): 119 s on 16 vCPUs (AMD EPYC).", "r²SCAN+rVV10 states of a free atom in the DFT code (1 atoms): 28 s on 8 vCPUs (AMD EPYC).", "r²SCAN+rVV10 single points for the adatom's vibrations in the DFT code, 6 runs (81 atoms): 128 to 178 s each on 16 vCPUs (AMD EPYC, AMD EPYC 9755, Intel Xeon, Intel Xeon 6975P-C).", "PBEsol relaxation of a bulk metal in the DFT code (1 atoms): 5 s on 8 vCPUs (AMD EPYC).", "PBEsol relaxation of a clean slab, 2 runs (80 atoms): 12 to 68 s each on 16 vCPUs (AMD EPYC).", "PBEsol single point of a clean slab, with the search for lower states, in the DFT code (80 atoms): 74 s on 16 vCPUs (AMD EPYC).", "PBEsol states of a free atom in the DFT code (1 atoms): 9 s on 8 vCPUs (AMD EPYC).", "PBEsol points that settle a minimum, and its search for lower states, in the DFT code, 3 runs (81 atoms): 80 to 137 s each on 16 vCPUs (AMD EPYC, Intel Xeon).", "PBEsol points that settle a saddle, and its search for lower states, in the DFT code, 4 runs (81 atoms): 97 to 230 s each on 16 vCPUs (AMD EPYC, Intel Xeon).", "RPBE relaxation of a bulk metal in the DFT code (1 atoms): 6 s on 8 vCPUs (AMD EPYC).", "RPBE relaxation of a clean slab, 2 runs (80 atoms): 13 to 66 s each on 16 vCPUs (AMD EPYC).", "RPBE single point of a clean slab, with the search for lower states, in the DFT code (80 atoms): 107 s on 16 vCPUs (AMD EPYC).", "RPBE states of a free atom in the DFT code (1 atoms): 10 s on 8 vCPUs (AMD EPYC).", "RPBE points that settle a minimum, and its search for lower states, in the DFT code, 3 runs (81 atoms): 85 to 97 s each on 16 vCPUs (AMD EPYC).", "RPBE points that settle a saddle, and its search for lower states, in the DFT code, 5 runs (81 atoms): 87 to 181 s each on 16 vCPUs (AMD EPYC, Intel Xeon).", "RPBE single points that steer the search in the DFT code, 2 runs (81 atoms): 97 to 168 s each on 16 vCPUs (AMD EPYC 9755, Intel Xeon)."]}